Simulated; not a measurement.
{"film": "amorphous Ga–Zn oxide (Ga:Zn = 5:1)", "defect": "an oxygen vacancy", "method": "Plane-wave PAW DFT in VASP 6.6.1, with the potentials In_d, Ga_d_GW, Zn, O and H, at 450 eV, in a periodic amorphous cell of about 72 metal atoms, made self-consistent at the one k-point (¼, ¼, ¼). Each run begins with a rough one in PBEsol, which in a charged cell gives a BRMIX warning, as it starts from neutral atoms. Every run is a single point at a structure that r²SCAN relaxed in our DFT code, in a cell that a learned potential had quenched. A defect's structure is a minimum from a search about one site. It needn't be the lowest there, nor its charge the stable one. The cell has one defect for about 100 O, and a uniform background cancels any charge. Its O are matched to the perfect film's by the least movement, which also names any vacant site, and a distance from the defect is from the nearest of that site and its H. The O K edge is the absorption of X-rays by one O's 1s electron, in the dipole approximation, as the mean of three polarisations. The cell is made self-consistent, without spin, with a whole 1s electron or half of one taken from that O and from the cell, in the meta-GGA r²SCAN or LAK. With that density held, the empty levels are found at four special k-points. A line's energy is its level, plus the cost in total energy of the whole hole in the same functional, plus one constant for each method, which puts crystalline ZnO's highest peak at 537.6 eV, the median of seven published spectra, which span 1.1 eV. Lines are Gaussians, 1 eV wide at half height, and there are no vibrations or excitations of a second electron. Everything is for 528 to 548 eV. The edge is where the cross-section first reaches 0.25 Mb, the mean energy is weighted by it, and a peak is a maximum that stands out by 3% of the highest. An initial-state shift is the depth of r²SCAN's 1s level with no hole, less the mean in the perfect cell. For that, the levels of the half of the atoms that lie furthest from the defect are aligned with the perfect cell's. The O is the hydroxyl's, or at a vacancy the one within 4 Å whose level the vacancy changes most, up or down. It's compared with the O at the same site of the perfect film. A film's spectrum would be the mean over all its O. In, Ga and Zn count as bonded to O within 2.65, 2.35 and 2.5 Å, and to H within 2.45, 2.2 and 2.25, and H to O within 1.3.", "film's_making": "The film is modelled by 8 cubic, periodic and stoichiometric cells of 174 atoms, with no surface and no hydrogen of their own. A learned potential cooled each from a melt, at 10 K/ps from 1,900 to 700 K, at no pressure. r²SCAN relaxed the cells to zero pressure, though a cube keeps a shear stress of about 1 GPa, and aged them: it put a vacancy (neutral, and +2) or a proton at each O, or a hydride beside each metal atom, relaxed, undid that and relaxed again, and kept any form that was over 0.04 eV lower with no O–O or metal–metal bond. A wider search can still find lower ones. A sputtered or ALD film isn't made so, and its structure may differ.", "known_errors": "At three sites in r²SCAN with a whole hole, a 3×3×3 mesh in place of the four k-points changed the cross-section by 1% on average, and moved the edge and peaks by at most 0.1 eV, though a faint peak can come or go. No larger cell was tried, and no second code has repeated a spectrum.", "lab_check": "Six measured peaks of crystalline β-Ga₂O₃, In₂O₃ and Mg(OH)₂ were compared with our nearest ones. On the scale that we had fixed beforehand, from the highest peaks of ZnO and MgO, r²SCAN's with a whole hole were 1.0 eV off on average, or 30% of the peaks' spacing, which misses our bar of 15%. That matched different peaks of MgO, so after seeing the spectra we set the scale here on ZnO alone. On it the miss is 0.5 eV (15%) with a whole hole in either functional, which is no fresh test. Half a hole does as well on the oxides, but gives no separate first peak in the hydroxide. The heights weren't checked, and we found no measured spectrum of a film like these or of a defect.", "series": "O K edges: oxygen vacancies in amorphous Ga–Zn oxide (Ga:Zn = 5:1)", "cell": {"name": "cell 2, site 161", "atoms_with_no_defect": "Ga60 Zn12 O102", "side_Å": 12.89, "film's_density_g/cm³": 5.2}, "charge": "0", "metals_about_the_vacant_site_in_the_perfect_film": "Ga3", "atoms_within_4_Å_of_the_defect_or_described_below,_by_their_numbers_in_this_cell,_xyz_in_Å": "the vacant site: 0.00 0.00 0.00; Ga 55: 0.05 -0.34 1.54; Ga 54: 1.29 -0.67 -0.77; Ga 16: -1.69 -0.93 -1.23; O 99: -0.14 -1.40 -2.05; O 129: -2.27 -1.34 0.44; O 165: 2.68 0.52 0.00; O 91: 1.05 2.30 -1.28; O 153: -1.37 0.49 2.44; O 149: 0.04 -2.22 1.88; O 73: -2.41 0.66 -1.86; O 97: 1.94 -2.51 -0.48; O 96: 2.10 -0.16 -2.49; Ga 30: 2.31 2.32 0.23; O 114: 1.31 0.21 3.01; Ga 26: 1.55 1.51 -2.94; Ga 34: 0.81 -3.66 0.51; Zn 66: -2.30 2.18 2.10; Ga 37: -2.97 2.19 -1.03; Ga 1: -1.81 -3.01 1.55; O 142: -3.52 1.50 0.59; O 148: -0.96 -3.79 -0.04; Ga 49: -3.86 -0.30 0.70; O 94: 1.81 2.90 1.94; O 162: -1.63 3.52 -0.75", "about_this_form": ["The perfect film here is a lower form of the cell, to which the search for this defect led."], "O": "atom 129", "is": "the most changed O within 4 Å", "neighbours_(and_how_many_O_each_metal_has)": "Ga at 1.82 Å (4 O), Ga at 1.91 Å (4 O), Ga at 2.06 Å (6 O)", "from_the_defect_Å": 2.67, "in_the_perfect_film": "Ga at 1.88 Å (4 O), Ga at 1.88 Å (5 O), Ga at 2.05 Å (6 O)", "moved_from_there_Å": 0.12, "initial-state_shift_in_r²SCAN_eV": 0.07, "of_which_the_change_from_the_perfect_film_eV": 0.4, "absorption_in_the_perfect_film": {"cross-section_in_Mb_at_every_0.5_eV_from_528_eV": {"r²SCAN, whole hole": "0.00 0.00 0.00 0.00 0.00 0.00 0.01 0.03 0.11 0.24 0.38 0.57 0.80 0.94 1.03 1.10 1.08 1.10 0.98 0.88 0.92 0.88 0.73 0.63 0.64 0.60 0.56 0.49 0.40 0.33 0.28 0.28 0.32 0.34 0.34 0.34 0.32 0.31 0.32 0.33 0.33", "r²SCAN, half a hole": "0.00 0.00 0.00 0.00 0.00 0.00 0.02 0.05 0.11 0.19 0.30 0.46 0.63 0.71 0.84 1.01 1.13 1.20 1.20 1.16 1.16 1.12 0.98 0.92 0.87 0.83 0.80 0.69 0.55 0.43 0.37 0.38 0.40 0.41 0.41 0.39 0.38 0.37 0.38 0.37 0.35", "LAK, whole hole": "0.00 0.00 0.00 0.00 0.00 0.00 0.01 0.04 0.12 0.24 0.37 0.54 0.74 0.88 1.00 1.09 1.11 1.14 0.96 0.83 0.87 0.84 0.68 0.60 0.60 0.57 0.53 0.49 0.40 0.34 0.29 0.28 0.31 0.33 0.34 0.33 0.31 0.30 0.31 0.32 0.32"}, "peaks_in_eV_(and_Mb)": {"r²SCAN, whole hole": "535.5 (1.10), 538.1 (0.92)", "r²SCAN, half a hole": "536.8 (1.21), 544.8 (0.41)", "LAK, whole hole": "536.3 (1.15), 538.1 (0.88), 545.1 (0.34)"}, "edge_eV": {"r²SCAN, whole hole": 532.55, "r²SCAN, half a hole": 532.79, "LAK, whole hole": 532.55}, "mean_energy_eV": {"r²SCAN, whole hole": 538.65, "r²SCAN, half a hole": 539.11, "LAK, whole hole": 538.65}}, "absorption_with_the_defect": {"cross-section_in_Mb_at_every_0.5_eV_from_528_eV": {"r²SCAN, whole hole": "0.00 0.00 0.00 0.00 0.00 0.00 0.00 0.02 0.11 0.32 0.51 0.63 0.77 0.78 0.80 1.10 1.39 1.35 1.11 0.85 0.67 0.56 0.52 0.53 0.55 0.56 0.56 0.58 0.54 0.43 0.36 0.34 0.33 0.32 0.32 0.34 0.35 0.33 0.30 0.28 0.27", "r²SCAN, half a hole": "0.00 0.00 0.00 0.00 0.00 0.00 0.01 0.04 0.11 0.24 0.41 0.60 0.72 0.67 0.69 0.94 1.26 1.47 1.47 1.24 0.94 0.77 0.74 0.74 0.70 0.70 0.79 0.82 0.68 0.53 0.47 0.43 0.39 0.38 0.39 0.41 0.41 0.37 0.34 0.31 0.29", "LAK, whole hole": "0.00 0.00 0.00 0.00 0.00 0.00 0.00 0.03 0.14 0.34 0.49 0.59 0.69 0.71 0.78 1.11 1.39 1.34 1.07 0.78 0.63 0.55 0.51 0.51 0.52 0.52 0.53 0.56 0.53 0.43 0.37 0.35 0.33 0.31 0.31 0.33 0.34 0.32 0.29 0.27 0.27"}, "peaks_in_eV_(and_Mb)": {"r²SCAN, whole hole": "536.1 (1.42), 541.5 (0.58)", "r²SCAN, half a hole": "534.1 (0.72), 536.7 (1.50), 541.3 (0.83)", "LAK, whole hole": "536.1 (1.41), 541.6 (0.56)"}, "edge_eV": {"r²SCAN, whole hole": 532.35, "r²SCAN, half a hole": 532.54, "LAK, whole hole": 532.29}, "mean_energy_eV": {"r²SCAN, whole hole": 538.61, "r²SCAN, half a hole": 539.01, "LAK, whole hole": 538.63}}, "change_from_the_perfect_film_eV": {"edge": {"r²SCAN, whole hole": -0.2, "r²SCAN, half a hole": -0.25, "LAK, whole hole": -0.27}, "mean energy": {"r²SCAN, whole hole": -0.04, "r²SCAN, half a hole": -0.1, "LAK, whole hole": -0.02}}, "run_times": ["r²SCAN ground state, with core levels and field gradients, in VASP, 2 runs (173 to 174 atoms): 389 to 516 s each on 16 vCPUs (AMD EPYC, Intel Xeon).", "r²SCAN single point with a core hole, and its absorption at that density, in VASP, 2 runs (173 to 174 atoms): 1,849 to 2,882 s each on 16 vCPUs (AMD EPYC, Intel Xeon).", "r²SCAN single point with half a core hole, and its absorption at that density, in VASP, 2 runs (173 to 174 atoms): 1,412 to 1,447 s each on 16 vCPUs (AMD EPYC).", "LAK single point with a core hole, and its absorption at that density, in VASP, 2 runs (173 to 174 atoms): 1,247 to 2,458 s each on 16 vCPUs (AMD EPYC).", "LAK ground state, with core levels and field gradients, in VASP, 2 runs (173 to 174 atoms): 480 to 764 s each on 16 vCPUs (AMD EPYC, Intel Xeon)."]}